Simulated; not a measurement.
{"formula": "BaRh2Si9", "space_group": "C2/c", "property": "point defect", "of": {"defect": "N on Si's site", "site": ["Si", "8f", 0.0006, 0.3402, 0.5248]}, "method": {"name": "HSE06 supercell at one k-point, with the atoms held where r²SCAN left them after a search in PBEsol, and corrected for its size", "program": "VASP 6.6.1, with our DFT code for the band gap and the permittivities, and pydefect 0.10.1 for the correction"}, "notes": ["Only the nearest neighbours are listed, so longer bonds may be left out.", "The remaining notes are on the crystal's structure and ground state.", "In an intermetallic compound, boride, carbide or silicide of a transition metal, the gap in r²SCAN can be too wide as well as too narrow."], "caution": "Some of these results are doubtful; see the notes after them.", "values": {"host_band_gap_eV": 0.34, "stable_charges": [0, -1], "further_charges_may_be_stable": true, "transition_levels": [{"charges": "0/-1", "above_valence_band_eV": null, "below_conduction_band_eV": null}]}, "structure": {"cell": {"a": 6.235, "b": 21.366, "c": 6.249, "beta": 90.36}, "sites": [["Ba", "4e", 0, 0.1869, 0.25], ["Rh", "4e", 0, 0.569, 0.25], ["Rh", "4e", 0, 0.9318, 0.25], ["Si", "4e", 0, 0.7504, 0.25], ["Si", "8f", 0.0006, 0.3402, 0.5248], ["Si", "8f", 0.1264, 0.0435, 0.1113], ["Si", "8f", 0.128, 0.4555, 0.3889], ["Si", "8f", 0.2267, 0.159, 0.7528]], "relaxed_in": "r²SCAN", "starting_structure": "a calculated one from the Materials Project"}, "ground_state": {"method": "r²SCAN", "program": "our DFT code", "energy_above_hull_meV_per_atom": 11, "magnetic_order": "none"}, "notes_on_the_results": {"notes": ["Charges from +1 to −1 were calculated, in a supercell of 96 atoms whose images lie 12.5 Å apart. There, at one mean-value k-point, away from Γ, VASP relaxed twelve defect structures with PBEsol, and then, with r²SCAN, the best at each charge that the defect held. A relaxation stops, often at its first step in the second functional, once it is predicted to gain under 4 meV more in the first or 8 meV in the second, and that gain is counted. One that runs out of steps may have up to 50 meV left. The size correction (after Kumagai and Oba) uses a static permittivity of 30 to 45 by axis, from our DFT code's perturbation theory with r²SCAN. That functional gives this crystal a direct gap of only 0.30 eV, so the permittivity is a rough one, from a coarse k-mesh that avoids the points of high symmetry. Of three sites it is on the one that is lowest at a charge of +1, by 0.18 and 1.47 eV in PBEsol. Its other charges were started only there, and on another site its levels may differ. Of the five sites that Si has, only three were calculated.", "VASP then ran HSE06 on two of the defect's structures and on the perfect cell, with the atoms held. Those are the states that were stable in r²SCAN or might become so, and the hybrid hasn't tested any other charge. The valence-band top is the perfect cell's highest level, moved by r²SCAN's step from its k-point to the true top, and the gap of 0.3 eV is HSE06's by our DFT code.", "A carrier that is widely spread in r²SCAN isn't shown to be localised in the hybrid. In so small a cell its exchange with itself and the size correction then make its level too deep, so that isn't settled. In our tests such acceptors came out 0.15 to 0.35 eV deeper than measured.", "As the Fermi level rises through the gap, the defect's charge goes from 0 to −1. (0/−1) isn't settled, and came out 0.24 eV above the valence-band top and 0.10 eV below the conduction-band bottom. No positive state was found to be stable in the gap.", "Counting from the valence-band top, the study from r²SCAN's energies, in the same gap, has (0/−1) shallow, under 0.01 eV from the valence-band top by a hydrogen-like model. Not all of that study's levels are settled.", "At a charge of 0, with one unpaired electron and 39% of the atoms' spin on seven Rh and one Si, it has 3 Si at 1.86 Å, where Si had 5 Si at 2.39 to 2.81 Å and 1 Rh at 2.40 Å (of which 1 Rh is now 3.62 Å away and 2 Si are now 3.25 to 3.37 Å away), and lies 1.0 Å off the site. At a charge of −1, it has 3 Si at 1.86 Å, where Si had 5 Si at 2.39 to 2.81 Å and 1 Rh at 2.40 Å (of which 1 Rh is now 3.64 Å away and 2 Si are now 3.25 to 3.35 Å away), and lies 1.0 Å off the site.", "The study in r²SCAN has this doubt. By a count of its electrons it could be a donor, but no run at a positive charge gave a state that is counted. r²SCAN's valence band lies above HSE06's, and may cover a donor level. So any level near that band may be wrong, and a positive charge may be stable."], "on_the_method": {"known_error": "Twenty donors' levels were 0.13 eV from measured ones on average, but the eight deeper than 0.1 eV were 0.3 off and the worst 1.2."}}, "run_times": {"this_property": ["Our DFT code, r²SCAN single point (24 atoms, 24 k-points): 6 s on 4 vCPUs (AMD EPYC 9R45).", "Our DFT code, HSE06 single point with band energies, 3 runs (24 atoms, 36 k-points): from 2.4 min (bands at 5 k-points) to 3.9 min (bands at 10 k-points) on 32 vCPUs, summing to 8.8 min.", "Our DFT code, r²SCAN single point with band energies (24 atoms, 48 k-points, bands at 4 k-points): 24 s on 4 vCPUs (Intel Xeon Platinum 8375C).", "Our DFT code, r²SCAN DFPT permittivity and Born charges with their ground state (24 atoms, 36 k-points): 35 min on 4 vCPUs (Intel Xeon).", "Our DFT code, r²SCAN DFPT Γ-point phonons with their ground state (24 atoms, 36 k-points): 3.8 min on one H100 GPU.", "pydefect, finite-size charge corrections, 13 runs: 2 to 3 s each on 4 vCPUs, summing to 34 s.", "Its runs, timed or not, include those on the perfect crystal, and the semilocal search for the defect's structures."]}}